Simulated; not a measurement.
{"formula": "LiCa3RuO6", "space_group": "R-3c", "property": "Bader charges", "method": {"name": "r²SCAN, with Bader's analysis of the density", "program": "our DFT code", "known_error": "In our tests on over 100 crystals, our DFT code's and VASP's mean charges of an element differed by 0.01 e in the median, and by about 0.3 e at most, in perchlorates, where our DFT code's match a calculation with all the electrons."}, "notes": ["A Bader charge is not an oxidation state: in a salt it's usually smaller, and in an alloy it also counts how the atoms share the space.", "Our own script averages the atoms' charges, and gives any maximum of the density on a bond between two like atoms of a non-metal or metalloid to those atoms.", "The remaining notes are on the crystal's structure and ground state.", "r²SCAN can choose the wrong magnetic order, or give one to a crystal that really has none."], "caution": "The crystal's structure or ground state is in some doubt; see the notes after the results.", "structure": {"cell": {"a": 9.213, "c": 10.705}, "sites": [["Li", "6a", 0, 0, 0.25], ["Ca", "18e", 0.3567, 0, 0.25], ["Ru", "6b", 0, 0, 0], ["O", "36f", 0.0281, 0.1842, 0.3939]], "relaxed_in": "r²SCAN", "starting_structure": "a calculated one from the Materials Project"}, "values": {"mean_charges_e": {"Li": 0.9, "Ca": 1.58, "Ru": 2.04, "O": -1.28}, "mean_basin_volumes_Å3": {"Li": 3.2, "Ca": 11.5, "Ru": 9.4, "O": 14.0}}, "ground_state": {"method": "r²SCAN", "program": "our DFT code", "energy_above_hull_meV_per_atom": 0, "magnetic_order": "antiferromagnetic"}, "notes_on_the_results": {"notes": ["The remaining notes are on the crystal's structure and ground state.", "Without a U, the gap in r²SCAN of a compound with moments on an open d shell can be several times too narrow.", "The ground state leaves out spin–orbit coupling, which is strong on Ru, and can change or remove the moments, and with them the order and any gap."]}, "run_times": {"this_property": ["Our DFT code, r²SCAN single point with Bader charges (22 atoms, 175 k-points, spin-polarised): 25 s on 16 vCPUs (AMD EPYC)."]}}